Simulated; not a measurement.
{"material": "Al₀.₃₇₅Ga₀.₆₂₅N/In₀.₁₂₅Ga₀.₈₇₅N on GaN(0001)", "family": "junctions of wurtzite nitrides and oxides", "design": {"substrate": "GaN", "face": "0001", "first": "Al0.375Ga0.625N", "second": "In0.125Ga0.875N"}, "junction": "Al₀.₃₇₅Ga₀.₆₂₅N/In₀.₁₂₅Ga₀.₈₇₅N on GaN(0001)", "substrate": "GaN", "face": "0001", "method": "VASP. Each layer is strained to the substrate's lattice and relaxed in r²SCAN+rVV10. Its band edges are HSE06's, plus the shift that spin–orbit coupling gives the valence edge in r²SCAN. A superlattice of the two, relaxed in r²SCAN, lines them up. An alloy's conduction edge is the centre of its lowest unfolded valley.", "check_against_measurements": {"summary": "Against ten measured wurtzite junctions, all with GaN or ZnO as one side, changes in the barrier for holes were worse than predicting none. That comes from ScAlN on GaN, which missed a second-hand value (Jin et al., 2020, as quoted by Lonergan et al., 2026) by 0.79 eV. Our DFT code gives the same barrier within 0.01, and the cause is unchecked. Scandium was left out of these rules after that was seen. The other nine missed by 0.07 on average, where their measured barriers average only 0.11 and none is over 0.25, so they miss the bar too. Of four barriers for electrons, two came out at about half the measured value, and one at over twice it. Larger barriers are unchecked, and the gaps weren't scored.", "properties": {"barrier for electrons": {"bar": "missed, with only four measured junctions against the six needed, which were 0.18 eV off on barriers that average 0.33", "least_change_taken_as_resolved": "0.35 eV"}, "barrier for holes": {"bar": "missed, with an error in a change of 0.25 eV, or 0.09 without one junction with scandium, where predicting no change has 0.17 and the bar is half of that", "least_change_taken_as_resolved": "0.35 eV"}}, "failed": {"barrier for holes, counting one junction with scandium, which was then left out of the family": "an error in a change of 0.25 eV, against a bar of 0.09 and 0.17 for predicting no change"}}, "limits": "The atoms are at rest and the interfaces abrupt. Each layer is taken as coherent and uniform, whether or not it could be grown so. This method's gaps are mostly too small, by up to about 0.3 eV in cubic III–V compounds, 0.5 in cubic II–VI ones and 0.9 in ZnO, so it can close a narrow gap that is really open. On this polar face the layers' polarisation gives them fields. The barriers are the steps at the interfaces, without those. An alloy's small cell can split its top valence bands without any strain, which lifts its valence edge. The small cell also mixes the valleys, so the conduction edge can lie 0.3 eV above the cell's lowest level, and is then uncertain by about 0.1. The line-up is the mean over two cuts of the alloy's cell, of which the first is shown.", "definition": "A barrier is the step in energy that a carrier meets in passing from the first layer into the second, as the mean of the superlattice's two interfaces. For electrons it is the second layer's conduction edge less the first's, and for holes the first layer's valence edge less the second's.", "barriers_eV": {"HSE06": {"electrons": -0.771, "holes": -0.38}, "HSE06 with spin–orbit coupling": {"electrons": -0.771, "holes": -0.364}}, "alignment_as_calculated": "of type I, with both carriers in the second layer", "fields_along_0001_in_the_superlattices_layers_MV_per_cm": [3.4, -2.3], "first_layer": {"material": "Al0.375Ga0.625N", "cell": "one special quasirandom structure of 32 atoms", "unstrained_a_by_Vegards_law_A": 3.152, "mean_strain_in_plane_percent": 0.95, "strain_along_growth_axis_percent": -0.32, "mean_tensile_stress_in_plane_GPa": 4.6, "mean_bond_lengths_A": {"Al–N": 1.905, "Ga–N": 1.954}, "band_gap_eV": {"HSE06": 3.881, "HSE06 with spin–orbit coupling": 3.881}, "HSE06_valleys_above_conduction_edge_eV": {"Γ": [0.0], "U": [1.75, 1.75, 1.75], "K": [2.44], "M": [2.48, 2.48, 2.48]}, "r2SCAN_splitting_of_top_two_valence_bands_by_strain_and_the_cells_low_symmetry_eV": 0.099, "structure_before_relaxing": {"cell_A": [[6.364, 0.0, 0.0], [-3.182, 5.511, 0.0], [0.0, 0.0, 10.146]], "symbols": ["Al", "N", "Ga", "N", "Ga", "N", "Al", "N", "Ga", "N", "Al", "N", "Ga", "N", "Ga", "N", "Ga", "N", "Ga", "N", "Ga", "N", "Al", "N", "Ga", "N", "Ga", "N", "Al", "N", "Al", "N"], "positions_A": [[0.0, 1.837, 1.268], [0.0, 1.837, 3.171], [1.591, 0.919, 3.805], [1.591, 0.919, 0.634], [0.0, 1.837, 6.341], [0.0, 1.837, 8.244], [1.591, 0.919, 8.878], [1.591, 0.919, 5.707], [-1.591, 4.593, 1.268], [-1.591, 4.593, 3.171], [0.0, 3.674, 3.805], [0.0, 3.674, 0.634], [-1.591, 4.593, 6.341], [-1.591, 4.593, 8.244], [0.0, 3.674, 8.878], [0.0, 3.674, 5.707], [3.182, 1.837, 1.268], [3.182, 1.837, 3.171], [4.773, 0.919, 3.805], [4.773, 0.919, 0.634], [3.182, 1.837, 6.341], [3.182, 1.837, 8.244], [4.773, 0.919, 8.878], [4.773, 0.919, 5.707], [1.591, 4.593, 1.268], [1.591, 4.593, 3.171], [3.182, 3.674, 3.805], [3.182, 3.674, 0.634], [1.591, 4.593, 6.341], [1.591, 4.593, 8.244], [3.182, 3.674, 8.878], [3.182, 3.674, 5.707]]}, "structure_after_relaxing": {"cell_A": [[6.364, 0.0, 0.0], [-3.182, 5.511, 0.0], [0.0, 0.0, 10.171]], "symbols": ["Al", "N", "Ga", "N", "Ga", "N", "Al", "N", "Ga", "N", "Al", "N", "Ga", "N", "Ga", "N", "Ga", "N", "Ga", "N", "Ga", "N", "Al", "N", "Ga", "N", "Ga", "N", "Al", "N", "Al", "N"], "positions_A": [[-0.002, 1.834, 1.246], [-0.004, 1.877, 3.152], [1.586, 0.923, 3.79], [1.552, 0.937, 0.621], [-0.001, 1.841, 6.356], [0.001, 1.798, 8.308], [1.588, 0.919, 8.894], [1.592, 0.921, 5.737], [-1.595, 4.593, 1.25], [-1.559, 4.571, 3.209], [0.002, 3.669, 3.798], [0.002, 3.635, 0.662], [-1.585, 4.591, 6.354], [-1.621, 4.614, 8.312], [0.005, 3.674, 8.888], [0.036, 3.692, 5.708], [3.184, 1.838, 1.224], [3.185, 1.839, 3.176], [4.777, 0.92, 3.801], [4.812, 0.934, 0.611], [3.184, 1.835, 6.376], [3.182, 1.834, 8.344], [4.777, 0.913, 8.883], [4.772, 0.88, 5.758], [1.593, 4.595, 1.251], [1.557, 4.574, 3.203], [3.179, 3.675, 3.812], [3.179, 3.68, 0.59], [1.587, 4.592, 6.354], [1.622, 4.614, 8.257], [3.177, 3.679, 8.87], [3.148, 3.691, 5.768]]}}, "second_layer": {"material": "In0.125Ga0.875N", "cell": "one special quasirandom structure of 32 atoms", "unstrained_a_by_Vegards_law_A": 3.227, "mean_strain_in_plane_percent": -1.39, "strain_along_growth_axis_percent": 0.8, "mean_tensile_stress_in_plane_GPa": -6.1, "mean_bond_lengths_A": {"Ga–N": 1.944, "In–N": 2.089}, "band_gap_eV": {"HSE06": 2.729, "HSE06 with spin–orbit coupling": 2.746}, "HSE06_valleys_above_conduction_edge_eV": {"Γ": [0.0], "U": [2.35, 2.32, 2.35], "K": [3.23], "M": [3.54, 3.53, 3.54]}, "r2SCAN_splitting_of_top_two_valence_bands_by_strain_and_the_cells_low_symmetry_eV": 0.017, "structure_before_relaxing": {"cell_A": [[6.364, 0.0, 0.0], [-3.182, 5.511, 0.0], [0.0, 0.0, 10.585]], "symbols": ["In", "N", "Ga", "N", "Ga", "N", "Ga", "N", "Ga", "N", "In", "N", "Ga", "N", "Ga", "N", "Ga", "N", "Ga", "N", "Ga", "N", "Ga", "N", "Ga", "N", "Ga", "N", "Ga", "N", "Ga", "N"], "positions_A": [[0.0, 1.837, 1.323], [0.0, 1.837, 3.308], [1.591, 0.919, 3.969], [1.591, 0.919, 0.662], [0.0, 1.837, 6.616], [0.0, 1.837, 8.6], [1.591, 0.919, 9.262], [1.591, 0.919, 5.954], [-1.591, 4.593, 1.323], [-1.591, 4.593, 3.308], [0.0, 3.674, 3.969], [0.0, 3.674, 0.662], [-1.591, 4.593, 6.616], [-1.591, 4.593, 8.6], [0.0, 3.674, 9.262], [0.0, 3.674, 5.954], [3.182, 1.837, 1.323], [3.182, 1.837, 3.308], [4.773, 0.919, 3.969], [4.773, 0.919, 0.662], [3.182, 1.837, 6.616], [3.182, 1.837, 8.6], [4.773, 0.919, 9.262], [4.773, 0.919, 5.954], [1.591, 4.593, 1.323], [1.591, 4.593, 3.308], [3.182, 3.674, 3.969], [3.182, 3.674, 0.662], [1.591, 4.593, 6.616], [1.591, 4.593, 8.6], [3.182, 3.674, 9.262], [3.182, 3.674, 5.954]]}, "structure_after_relaxing": {"cell_A": [[6.364, 0.0, 0.0], [-3.182, 5.511, 0.0], [0.0, 0.0, 10.58]], "symbols": ["In", "N", "Ga", "N", "Ga", "N", "Ga", "N", "Ga", "N", "In", "N", "Ga", "N", "Ga", "N", "Ga", "N", "Ga", "N", "Ga", "N", "Ga", "N", "Ga", "N", "Ga", "N", "Ga", "N", "Ga", "N"], "positions_A": [[-0.0, 1.828, 1.326], [-0.0, 1.738, 3.425], [1.599, 0.904, 4.005], [1.693, 0.876, 0.579], [0.0, 1.809, 6.657], [0.0, 1.827, 8.619], [1.611, 0.916, 9.232], [1.597, 0.903, 5.971], [-1.595, 4.608, 1.275], [-1.681, 4.654, 3.225], [0.0, 3.714, 4.041], [0.0, 3.783, 0.592], [-1.615, 4.591, 6.662], [-1.61, 4.591, 8.602], [-0.0, 3.689, 9.224], [-0.0, 3.672, 6.148], [3.182, 1.829, 1.317], [3.182, 1.833, 3.306], [4.765, 0.904, 4.005], [4.671, 0.876, 0.579], [3.182, 1.84, 6.606], [3.182, 1.848, 8.557], [4.753, 0.916, 9.232], [4.767, 0.903, 5.971], [1.595, 4.608, 1.275], [1.681, 4.654, 3.225], [3.182, 3.686, 3.942], [3.182, 3.664, 0.644], [1.615, 4.591, 6.662], [1.61, 4.591, 8.602], [3.182, 3.664, 9.265], [3.182, 3.675, 5.924]]}}, "superlattice_before_relaxing": {"cell_A": [[6.364, 0.0, 0.0], [-3.182, 5.511, 0.0], [0.0, 0.0, 31.126]], "symbols": ["Al", "N", "Ga", "N", "Ga", "N", "Al", "N", "Ga", "N", "Al", "N", "Ga", "N", "Ga", "N", "Ga", "N", "Ga", "N", "Ga", "N", "Al", "N", "Ga", "N", "Ga", "N", "Al", "N", "Al", "N", "Al", "N", "Ga", "N", "Ga", "N", "Al", "N", "Ga", "N", "Ga", "N", "Ga", "N", "Ga", "N", "In", "N", "Ga", "N", "Ga", "N", "Ga", "N", "Ga", "N", "In", "N", "Ga", "N", "Ga", "N", "Ga", "N", "Ga", "N", "Ga", "N", "Ga", "N", "Ga", "N", "Ga", "N", "Ga", "N", "Ga", "N", "In", "N", "Ga", "N", "Ga", "N", "In", "N", "Ga", "N", "Ga", "N", "Ga", "N", "Ga", "N"], "positions_A": [[-0.002, 1.834, 1.246], [-0.004, 1.877, 3.152], [1.586, 0.923, 3.79], [1.552, 0.937, 0.621], [-0.001, 1.841, 6.356], [0.001, 1.798, 8.308], [1.588, 0.919, 8.894], [1.592, 0.921, 5.737], [-1.595, 4.593, 1.25], [-1.559, 4.571, 3.209], [0.002, 3.669, 3.798], [0.002, 3.635, 0.662], [-1.585, 4.591, 6.354], [-1.621, 4.614, 8.312], [0.005, 3.674, 8.888], [0.036, 3.692, 5.708], [3.184, 1.838, 1.224], [3.185, 1.839, 3.176], [4.777, 0.92, 3.801], [4.812, 0.934, 0.611], [3.184, 1.835, 6.376], [3.182, 1.834, 8.344], [4.777, 0.913, 8.883], [4.772, 0.88, 5.758], [1.593, 4.595, 1.251], [1.557, 4.574, 3.203], [3.179, 3.675, 3.812], [3.179, 3.68, 0.59], [1.587, 4.592, 6.354], [1.622, 4.614, 8.257], [3.177, 3.679, 8.87], [3.148, 3.691, 5.768], [-0.002, 1.834, 11.417], [-0.004, 1.877, 13.323], [1.586, 0.923, 13.961], [1.552, 0.937, 10.792], [-1.595, 4.593, 11.421], [-1.559, 4.571, 13.38], [0.002, 3.669, 13.969], [0.002, 3.635, 10.833], [3.184, 1.838, 11.395], [3.185, 1.839, 13.347], [4.777, 0.92, 13.972], [4.812, 0.934, 10.782], [1.593, 4.595, 11.422], [1.557, 4.574, 13.374], [3.179, 3.675, 13.983], [3.179, 3.68, 10.761], [0.0, 1.828, 16.583], [0.0, 1.738, 18.681], [1.599, 0.904, 19.261], [1.693, 0.876, 15.835], [0.0, 1.809, 21.914], [0.0, 1.827, 23.876], [1.611, 0.916, 24.488], [1.597, 0.903, 21.227], [-1.595, 4.608, 16.532], [-1.681, 4.654, 18.482], [0.0, 3.714, 19.298], [0.0, 3.783, 15.848], [-1.615, 4.591, 21.919], [-1.61, 4.591, 23.859], [-0.0, 3.689, 24.481], [0.0, 3.672, 21.405], [3.182, 1.829, 16.574], [3.182, 1.833, 18.562], [4.765, 0.904, 19.261], [4.671, 0.876, 15.835], [3.182, 1.84, 21.863], [3.182, 1.848, 23.814], [4.753, 0.916, 24.488], [4.767, 0.903, 21.227], [1.595, 4.608, 16.532], [1.681, 4.654, 18.482], [3.182, 3.686, 19.199], [3.182, 3.664, 15.9], [1.615, 4.591, 21.919], [1.61, 4.591, 23.859], [3.182, 3.664, 24.521], [3.182, 3.675, 21.18], [0.0, 1.828, 27.162], [0.0, 1.738, 29.261], [1.599, 0.904, 29.841], [1.693, 0.876, 26.415], [-1.595, 4.608, 27.111], [-1.681, 4.654, 29.061], [0.0, 3.714, 29.877], [0.0, 3.783, 26.428], [3.182, 1.829, 27.153], [3.182, 1.833, 29.142], [4.765, 0.904, 29.841], [4.671, 0.876, 26.415], [1.595, 4.608, 27.111], [1.681, 4.654, 29.061], [3.182, 3.686, 29.778], [3.182, 3.664, 26.48]]}, "superlattice_after_relaxing": {"cell_A": [[6.364, 0.0, 0.0], [-3.182, 5.511, 0.0], [0.0, 0.0, 31.126]], "symbols": ["Al", "N", "Ga", "N", "Ga", "N", "Al", "N", "Ga", "N", "Al", "N", "Ga", "N", "Ga", "N", "Ga", "N", "Ga", "N", "Ga", "N", "Al", "N", "Ga", "N", "Ga", "N", "Al", "N", "Al", "N", "Al", "N", "Ga", "N", "Ga", "N", "Al", "N", "Ga", "N", "Ga", "N", "Ga", "N", "Ga", "N", "In", "N", "Ga", "N", "Ga", "N", "Ga", "N", "Ga", "N", "In", "N", "Ga", "N", "Ga", "N", "Ga", "N", "Ga", "N", "Ga", "N", "Ga", "N", "Ga", "N", "Ga", "N", "Ga", "N", "Ga", "N", "In", "N", "Ga", "N", "Ga", "N", "In", "N", "Ga", "N", "Ga", "N", "Ga", "N", "Ga", "N"], "positions_A": [[-0.001, 1.816, 1.28], [-0.002, 1.858, 3.176], [1.588, 0.917, 3.82], [1.561, 0.922, 0.642], [0.0, 1.839, 6.371], [0.0, 1.799, 8.311], [1.586, 0.92, 8.901], [1.595, 0.919, 5.754], [-1.606, 4.587, 1.299], [-1.567, 4.565, 3.242], [0.004, 3.658, 3.809], [-0.0, 3.631, 0.798], [-1.58, 4.587, 6.37], [-1.619, 4.615, 8.317], [0.006, 3.674, 8.898], [0.038, 3.687, 5.713], [3.184, 1.834, 1.243], [3.185, 1.835, 3.19], [4.777, 0.913, 3.829], [4.804, 0.923, 0.638], [3.185, 1.83, 6.398], [3.182, 1.833, 8.351], [4.778, 0.914, 8.89], [4.772, 0.877, 5.774], [1.607, 4.589, 1.294], [1.568, 4.568, 3.233], [3.18, 3.665, 3.85], [3.183, 3.674, 0.58], [1.585, 4.588, 6.368], [1.62, 4.615, 8.26], [3.176, 3.681, 8.87], [3.148, 3.685, 5.791], [-0.002, 1.838, 11.424], [-0.002, 1.885, 13.328], [1.602, 0.924, 13.944], [1.548, 0.942, 10.786], [-1.599, 4.597, 11.412], [-1.566, 4.577, 13.355], [-0.002, 3.692, 13.949], [0.002, 3.637, 10.833], [3.182, 1.846, 11.381], [3.182, 1.854, 13.315], [4.759, 0.925, 13.947], [4.814, 0.939, 10.779], [1.597, 4.598, 11.418], [1.564, 4.577, 13.359], [3.181, 3.677, 13.98], [3.178, 3.686, 10.747], [-0.001, 1.845, 16.599], [-0.001, 1.742, 18.696], [1.599, 0.906, 19.264], [1.688, 0.882, 15.87], [-0.0, 1.808, 21.905], [-0.0, 1.826, 23.866], [1.612, 0.914, 24.464], [1.596, 0.903, 21.229], [-1.591, 4.611, 16.546], [-1.68, 4.655, 18.496], [-0.001, 3.717, 19.303], [-0.001, 3.789, 15.834], [-1.616, 4.59, 21.91], [-1.611, 4.59, 23.848], [-0.0, 3.689, 24.458], [-0.0, 3.671, 21.409], [3.181, 1.835, 16.592], [3.181, 1.835, 18.578], [4.764, 0.906, 19.264], [4.674, 0.883, 15.872], [3.182, 1.841, 21.853], [3.182, 1.848, 23.802], [4.751, 0.914, 24.464], [4.767, 0.903, 21.229], [1.589, 4.611, 16.546], [1.679, 4.655, 18.496], [3.181, 3.689, 19.201], [3.181, 3.671, 15.936], [1.615, 4.59, 21.91], [1.611, 4.59, 23.848], [3.182, 3.662, 24.503], [3.182, 3.675, 21.181], [0.0, 1.827, 27.115], [0.001, 1.737, 29.211], [1.596, 0.907, 29.799], [1.696, 0.875, 26.389], [-1.596, 4.609, 27.078], [-1.683, 4.657, 29.027], [-0.0, 3.713, 29.814], [-0.0, 3.785, 26.405], [3.182, 1.827, 27.122], [3.182, 1.831, 29.11], [4.769, 0.907, 29.797], [4.668, 0.875, 26.389], [1.596, 4.609, 27.078], [1.683, 4.657, 29.027], [3.182, 3.686, 29.729], [3.182, 3.662, 26.46]]}, "run_times": ["r²SCAN+rVV10 relaxation of a strained layer in VASP, 2 runs (32 atoms): 1,183 to 1,691 s each on 16 vCPUs (AMD EPYC, Intel Xeon).", "r²SCAN and HSE06 levels of a strained layer in VASP, 2 runs (32 atoms): 1,514 to 4,458 s each on 16 vCPUs (AMD EPYC, Intel Xeon).", "r²SCAN levels of a strained layer, without and with spin–orbit coupling, in VASP, 2 runs (32 atoms): 858 to 1,042 s each on 16 vCPUs (AMD EPYC).", "r²SCAN relaxation of the superlattice in VASP, 2 runs (96 atoms): 1,714 to 1,899 s each on 60 vCPUs (AMD EPYC, Intel Xeon)."]}